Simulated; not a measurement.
{"formula": "Cs6SrI8", "space_group": "R-3", "property": "orbital make-up of the electronic states", "method": {"name": "r²SCAN+rVV10, with Löwdin's projections of the states", "program": "our DFT code", "known_error": "In our tests on 61 crystals, our DFT code and VASP agreed within 0.05 eV on a centre and 1 point on a share nine times in ten, but another choice of orbitals often changes a share by 10 to 60% of itself, and typically moves a centre by 0.1 eV, or by 0.3 for an early metal's d and 0.7 for a metal's p."}, "notes": ["Our DFT code projects the states on free atoms' orbitals, made orthogonal by Löwdin's method, and our own script averages over energy, so counts and shares are approximate.", "A shell's centre is the mean energy of the middle 80% of its filled states, over all its element's atoms, and its marks are the means around their 10% and 90% points. Its count includes its share of the bonds, so a formally empty shell has one too.", "Energies are from the valence-band top, and states are counted down to −17 eV. A shell may have gaps between its marks, so its centre is a mean and needn't be a level. Weight in a distant band can pull a mark far out, and the centre too.", "The shares of the highest filled and the lowest empty state are means over any states that are degenerate with them. Those within 0.3 eV can differ, since a flatter band nearby can outweigh that state.", "The empty d shell of Sr is projected on for the shares, and not for the counts.", "The empty d shell of Cs isn't projected on, so the other atoms' shares take in part of that weight.", "The d shell of Sr is wide enough to take in part of the neighbours' states, so its weight in the filled states can be too high.", "These states are calculated without spin–orbit coupling, which would split Cs 5p and I 5p.", "The remaining notes are on the crystal's structure and ground state.", "The gap of a halide in r²SCAN+rVV10 is typically 25 to 35% too narrow, by our tests.", "With spin–orbit coupling a gap in r²SCAN+rVV10 is usually too narrow, so it needn't be nearer the real one than the gap without."], "caution": "Some of these results are doubtful; see the notes after them.", "values": {"filled_shells": {"Cs 5p": {"electrons_per_atom": 6.0, "centre_eV": -7.14, "lower_mark_eV": -7.3, "upper_mark_eV": -7.0}, "I 5p": {"electrons_per_atom": 5.8, "centre_eV": -0.69, "lower_mark_eV": -1.3, "upper_mark_eV": -0.1}}, "shares_within_0.3_eV_of_the_valence_band_top_percent": {"I 5p": 97, "the rest": 3}, "shares_within_0.3_eV_of_the_conduction_band_bottom_percent": {"I 5p": 2, "the rest": 97}, "shares_of_the_highest_filled_state_percent": {"I 5p": 98, "the rest": 2}, "shares_of_the_lowest_empty_state_percent": {"the rest": 100}}, "structure": {"cell": {"a": 11.078, "c": 22.136}, "sites": [["Cs", "18f", 0.0157, 0.4068, 0.9199], ["Sr", "3a", 0, 0, 0], ["I", "6c", 0, 0, 0.3436], ["I", "18f", 0.0075, 0.2488, 0.0834]], "relaxed_in": "r²SCAN+rVV10", "starting_structure": "a calculated one from the Alexandria database"}, "ground_state": {"method": "r²SCAN+rVV10", "program": "our DFT code", "energy_above_hull_meV_per_atom": 31, "magnetic_order": "none"}, "notes_on_the_results": {"notes": ["The highest energy at which Cs 5p holds most of the states is −6.94 eV, and the next band begins 5.15 eV above that.", "The rest of the states lies in shells that aren't named, such as most elements' outer s, or in no orbital, as between the atoms. At the conduction-band bottom it is so large that the named shells are a poor description. Most metals' empty p shells aren't projected on, so their neighbours' counts and shares take in part of that weight."]}, "run_times": {"this_property": ["Our DFT code, r²SCAN+rVV10 single point with density of states, 2 runs (15 atoms, 3×3×3 k-mesh, 7×7×7 k-mesh for the density of states): 58 to 76 s each on 16 vCPUs (Intel Xeon).", "Of these, the runs added for the analysis of the shells (methods run: r²SCAN+rVV10) used 20 vCPU-minutes.", "Of these, the runs added for the analysis of the band edges (methods run: r²SCAN+rVV10) used 15 vCPU-minutes.", "A calculation may also rest on runs that weren't added for it."]}}